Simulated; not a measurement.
{"formula": "Ba6Au2P", "space_group": "Pnnm", "property": "plasma frequency and Fermi velocity", "method": {"name": "r²SCAN", "program": "The DFT code and BoltzTraP2 26.3.1", "known_error": "In our tests on 28 metals, its plasma frequencies missed the measured ones by 13% in the median and were mostly too high, most of all in the magnets Fe and FeSn, at 1.7 and 2.6 times the measured."}, "notes": ["BoltzTraP2 interpolated the bands from 312 irreducible k-points. The sums over the Fermi surface are at 300 K, without spin–orbit coupling. The plasma frequency is Drude's, unscreened. All electrons are taken to have one mean free path λ, which isn't calculated. Correlations that make electrons heavier are left out."], "values": {"plasma_frequency_eV": 1.47, "rms_fermi_velocity_1e5_m_per_s": 2.25, "resistivity_times_mean_free_path_1e-16_ohm_m2": 55.3, "lowest_plasma_frequency_eV": 1.25, "highest_plasma_frequency_eV": 1.71, "resistivity_times_mean_free_path_along_best_axis_1e-16_ohm_m2": 45.7, "resistivity_times_mean_free_path_along_worst_axis_1e-16_ohm_m2": 67.8}, "structure": {"cell": {"a": 7.745, "b": 8.203, "c": 13.889}, "sites": [["Ba", "4g", 0.224, 0.1733, 0], ["Ba", "8h", 0.2332, 0.6627, 0.1618], ["Au", "4e", 0, 0, 0.1762], ["P", "2c", 0, 0.5, 0]], "relaxed_in": "r²SCAN", "starting_structure": "a calculated one from the Alexandria database"}, "ground_state": {"method": "r²SCAN", "program": "dft", "energy_above_hull_meV_per_atom": 41, "magnetic_order": "none"}, "notes_on_the_results": {"notes": ["The plasma frequency is 1.71 eV along a, 1.42 along c and 1.25 along b, with a root mean square of 1.47. On their own k-mesh, these sums have 0.80 states per eV and atom at the Fermi level.", "The resistivity times λ is 45.7 × 10⁻¹⁶ Ω m² along a, 56.6 along c and 67.8 along b, with a harmonic mean of 55.3."]}, "run_times": {"this_property": ["r²SCAN single point with band energies, 7 runs (18 atoms, 75 k-points): from 19 s (bands at 56 k-points) to 2.2 min (bands at 320 k-points) on 16 vCPUs, summing to 7.1 min.", "BoltzTraP2, band interpolation and Boltzmann transport, 4 runs (18 atoms, 10 bands): from 2 s (56 irreducible k-points) to 3 s (312 irreducible k-points) on 4 vCPUs (AMD EPYC), summing to 11 s.", "Together these used 1.9 vCPU-hours."]}}